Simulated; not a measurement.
{"property": "adsorption energy", "adsorbate": "PO(OMe)3", "adsorbate_name": "trimethyl phosphate", "adsorbate_formula": "C3H9O4P", "surface": "α-cristobalite SiO₂(101) with 4.9 single silanols per nm²", "series": ["Adsorption of compounds of P on α-cristobalite SiO₂(101) with 4.9 single silanols per nm², changing the ligands", "Adsorption of PO(OMe)3 on the metals, nitrides and oxides that meet in selective deposition, changing the surface"], "definition": "The energy of the slab with one adsorbate, less those of the relaxed clean slab and the free adsorbate, so that a negative one means binding. It has no zero-point, thermal or spin–orbit term.", "method": "Plane-wave PAW DFT, with a dipole correction and Gaussian smearing of 0.01 eV, extrapolated to none. r²SCAN+rVV10 relaxed the slabs at a cutoff of 570 eV with the Γ point. rev-vdW-DF2, RPBE-D3, HSE06-D3 and ωB97M-V are self-consistent single points on those structures, at 510 eV (570 for ωB97M-V). D3 is the dftd3 library's, with zero damping for RPBE and Becke–Johnson damping for HSE06. The free adsorbate is in a box, at Γ, relaxed from a conformer that the learned potential OrbMol chose. The DFT code's cutoffs are the middle of a smooth edge, and its single points have its search for lower electronic states. The slab's runs have no spin, and that with the adsorbate was tested for a magnetic state.", "slab": "The slab was cut from the bulk crystal, with two sheets of tetrahedra. Its lowest layers are held at the bulk's places, and their cut bonds are capped with H. Its top was annealed with the learned potential PET-MAD-S 1.6, and r²SCAN+rVV10 then chose among several forms. Its cell has 64 O, 32 Si and 16 H, and one adsorbate on one side, which is 0.61 per nm².", "search": "The learned potential PET-MAD with D3 and another learned potential proposed poses from 240 starts and 48 further moves. DFT took a few steps in 10 trials, and went on to relax 4. The search was for the whole molecule, and didn't look for its reactions, whose products may lie much lower. Starts were put in contact, so a barrier may lie between the gas and a structure here.", "known_errors": "Against 14 measured energies of small molecules on hydroxylated silica, r²SCAN+rVV10 failed our check. It missed them by 0.51 eV on average (95% of their mean), mostly binding too strongly, and changes between like cases by 0.30 eV (326%). The other methods' errors in the energies were 83% in rev-vdW-DF2, 78% in RPBE-D3, 101% in HSE06-D3 and 93% in ωB97M-V. All but one of those cases set a powder against the best site of a small patch of glass, which has deep hollows and strained Si. They leave out additions across a Si–O bond, by a rule made after the first results. On quartz, the one crystal, r²SCAN+rVV10's error was 5%. None of those adsorbates had P. In 76 adsorptions of molecules on silicon and, less often, its oxide and nitride, mostly weak ones, the mean differences from our values corrected to CCSD(T) were 8% (0.05 eV) for r²SCAN+rVV10, 10% for rev-vdW-DF2, 12% for ωB97M-V, 15% for RPBE-D3 and 17% for HSE06-D3. In 70 random cases, two searches that were at least as thorough as this one differed by over 0.05 eV in five (by up to 1.2 eV, or about 50%), and in a sixth only one of them found a minimum with the molecule whole. So a lower structure is missed in a few per cent or more. In 25 cases, 1.3 to 2 times the area moved the energy by 0.02 eV on average (1%), and 0.19 at most. In 27 cases on nine crystalline faces, a slab half as thick again moved it by 0.01 eV on average (1%) and 0.08 at most, but on rutile TiO₂(110) the thickness moved it by up to 0.3 eV (12%).", "adsorption_energy_eV": {"r²SCAN+rVV10": -1.06, "rev-vdW-DF2": -0.96, "RPBE-D3": -0.89, "HSE06-D3": -1.09, "ωB97M-V": -1.05}, "agreement": "The 5 functionals agree on the sign. They span 0.20 eV, or 19% of r²SCAN+rVV10's value.", "log10_of_the_desorption_rate_per_s": {"about": "Only an estimate, which takes the binding energy for the barrier. Its prefactor of 1e16 per second is assumed, and could be off by two or three powers of ten. Each 0.1 eV of error in the energy is about another, and r²SCAN+rVV10 mostly binds too strongly, so the true rate is probably higher, and may lie outside the range. A reaction may come first.", "150 °C": {"r²SCAN+rVV10": 3, "range_over_the_functionals": [3, 5]}, "300 °C": {"r²SCAN+rVV10": 7, "range_over_the_functionals": [6, 8]}}, "in_r²SCAN+rVV10": {"geometry": {"about": "A bond here is a distance within 0.4 Å of the sum of two covalent radii, or 0.3 Å with H.", "binding": "No atom of it is within bonding distance of the surface. It accepts 2 hydrogen bonds.", "hydrogen_bonds_ang": [{"surface O–H···O": 1.64}, {"surface O–H···O": 1.74}], "height_of_its_lowest_O_over_the_outermost_O_ang": 1.19, "its_most_changed_bonds_free_and_adsorbed_ang": {"P–O": [[1.463, 1.484], [1.579, 1.558], [1.579, 1.562], [1.58, 1.569]], "C–O": [[1.439, 1.451], [1.439, 1.445], [1.439, 1.444]]}, "largest_move_in_the_slab_but_for_H_ang": {"O": 0.44}, "shortest_distance_to_its_periodic_images_ang": 7.33}, "parts_of_the_energy_eV": {"straining_the_slab": 0.31, "straining_the_adsorbate": 0.06, "joining_the_two_in_those_shapes": -1.43}, "rVV10's_term_within_the_whole_eV": -0.3, "bader_charges_e": {"net_on_the_adsorbate's_atoms": 0.07, "at_its_closest_bonds_before_and_after": {"surface H (which had bonds to 1 O)": [0.62, 0.66], "adsorbate O (which had bonds to 1 P)": [-1.53, -1.53]}}, "dipole_of_the_free_adsorbate_debye": 1.03, "shift_of_the_vacuum_level_on_adsorption_eV": -0.54, "structure": {"about": "In Å, from the slab's nearest atom, with z along the outward normal.", "cell_ang": [[12.857, 0.0, 0.0], [-2.052, 12.692, 0.0], [0.0, 0.0, 29.0]], "adsorbate": ["P 1.66 -0.96 1.98", "O 0.91 -1.16 0.71", "C -0.33 0.28 3.09", "O 0.75 -0.68 3.22", "H 0.07 1.25 2.81", "H -1.04 -0.07 2.35", "H -0.80 0.33 4.07", "C 3.51 0.47 0.83", "O 2.63 0.27 1.96", "H 4.00 1.43 0.99", "H 2.93 0.51 -0.10", "H 4.25 -0.33 0.78", "C 2.05 -3.52 2.25", "O 2.54 -2.17 2.42", "H 2.92 -4.17 2.35", "H 1.33 -3.75 3.04", "H 1.60 -3.65 1.27"], "nearest_atoms_of_the_slab": ["H 0.00 0.00 0.00", "H 0.22 -2.43 -0.26", "H 3.49 -3.67 -0.50", "O -0.58 0.68 -0.43", "O -0.32 -3.13 -0.67", "O 2.33 -1.07 -2.23", "O 3.48 -2.71 -0.48", "O 4.90 -0.94 -1.81", "O 1.13 2.28 -1.77", "O 5.45 3.44 -0.79", "O 3.65 2.42 -2.47", "Si 3.64 -1.95 -1.90", "H -2.68 0.28 -0.53", "H 6.37 3.44 -0.50", "Si -0.15 1.29 -1.86", "Si 5.20 2.79 -2.26", "Si 2.18 3.04 -2.74", "O 3.73 -6.01 -0.82", "H 4.64 -6.02 -0.50"]}}, "orbital_levels_from_the_vacuum_eV": {"about": "A thin slab's edges differ from a thick crystal's, and may be those of either face. An empty level within 1.2 eV of the vacuum is left out.", "r²SCAN+rVV10": {"clean_slab_over_the_whole_zone": {"highest_filled": -8.31, "lowest_empty": -1.59}, "free_adsorbate": {"highest_filled": -7.07}, "with_the_adsorbate_on_the_mesh": {"highest_filled": -7.56, "shares_of_those_on_the_adsorbate": [0.07]}}, "HSE06": {"clean_slab_over_the_whole_zone": {"highest_filled": -9.17, "lowest_empty": -1.4}, "free_adsorbate": {"highest_filled": -7.97}, "with_the_adsorbate_on_the_mesh": {"highest_filled": -8.47, "shares_of_those_on_the_adsorbate": [0.08]}}}, "runs_below": "They are those on the slab with its adsorbate, and any that ran out of memory. The references' had like inputs, and are left out with their warnings. The first steps were stopped after six on purpose, which the DFT code can call a failure.", "run_times": ["relaxations with a learned potential, and not DFT (129 atoms): 55 s on one shared H100.", "search for poses with the learned potential PET-MAD-S 1.6.0 and D3 (129 atoms): 1,941 s on 16 vCPUs (AMD EPYC).", "r²SCAN+rVV10 first steps from several poses in the DFT code, 3 runs (129 atoms): 177 to 468 s each on 8 vCPUs (AMD EPYC, Intel Xeon).", "r²SCAN+rVV10 relaxation, 4 runs (129 atoms): 168 to 312 s each on 8 vCPUs (AMD EPYC).", "r²SCAN+rVV10 single point, 2 runs (129 atoms): 167 to 230 s each on 8 vCPUs (AMD EPYC).", "rev-vdW-DF2 and RPBE single points (129 atoms): 63 s on 8 vCPUs (Intel Xeon).", "HSE06 single point (129 atoms): 22 s on one H200.", "ωB97M-V single point (129 atoms): 19 s on one H200."]}